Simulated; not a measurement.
{"formula": "La3AuZn", "space_group": "Cmcm", "property": "magnetic ground state among collinear orders", "method": {"name": "r²SCAN", "program": "dft", "known_error": "On metals with no moment on V to Ni or in an f shell in our tests, it told rightly whether a magnet has a net moment or is an antiferromagnet in 4 of 7, gave moments to 7 of 18 that have no magnetic order, and made weak magnets' moments several times too large. Its competing phases and elements may have used any of our builds. Put on one zero, their energies agreed within 0.13 meV per atom in nine of ten, but about one magnetic run in fifty ended in another state."}, "notes": ["The moments are spins alone, and a site's is that within a sphere whose radius is about 0.4 of its atom's shortest bond.", "A label such as La1 counts that element's sites, in the structure's order.", "The values with spin–orbit coupling rest on a further run, with no atom moved and the spins started along c. All the others leave it out.", "r²SCAN can give a metal moments that are too large, or that the real one lacks, and can choose the wrong order."], "caution": "Some of these results are doubtful; see the notes after them.", "structure": {"cell": {"a": 5.388, "b": 20.081, "c": 5.394}, "sites": [["La", "4c", 0, 0.0673, 0.25], ["La", "4c", 0, 0.2484, 0.25], ["La", "4c", 0, 0.4298, 0.25], ["Au", "4c", 0, 0.6567, 0.25], ["Zn", "4c", 0, 0.8458, 0.25]], "relaxed_in": "r²SCAN", "starting_structure": "a calculated one from the Alexandria database"}, "values": {"magnetic_order": "antiferromagnetic", "kind_of_order_is_decided_in_this_method": true, "net_moment_μB_per_formula_unit": 0.0, "site_moments_μB": {"La1": [0.23, -0.23], "La3": [0.22, -0.22], "Zn": [0.04, -0.04]}, "with_spin_orbit": {"sizes_of_spin_moments_μB": {"La": {"from": 0.0, "to": 0.23}}}, "without_it_on_the_same_k_points": {"sizes_of_spin_moments_μB": {"La": {"from": 0.0, "to": 0.23}}}, "list_of_orders": [{"order": "the ground state's order (spins opposed in none of the La1–La1 pairs at 5.39 Å, none of the La3–La3 pairs at 5.39 Å and all of the La1–La3 pairs at 7.28 Å)", "energy_meV_per_magnetic_atom": -2.0}, {"order": "parallel spins", "energy_meV_per_magnetic_atom": 0}, {"order": "parallel spins (0.2 μB on only half of the La)", "energy_meV_per_magnetic_atom": 3.4}]}, "ground_state": {"method": "r²SCAN", "program": "dft", "energy_above_hull_meV_per_atom": 49}, "notes_on_the_results": {"notes": ["By their coarse meshes of k-points, the list's energies can be several meV off.", "Spins are parallel out to 6.65 Å, and opposed in all of the La1–La3 pairs at 7.28 Å and in none of the La1–La1 pairs at 7.62 Å. The spins form (010) layers 2.8 to 7.3 Å apart, two up and two down.", "This is the lowest state found from 21 collinear starts. The list's distances and energies, per magnetic atom, are from rougher runs with fewer k-points, on the structure relaxed from parallel spins. With the full k-points, and relaxed only where that promised a gain, this state lies 4.2 meV per magnetic atom below parallel spins. Relaxing this order promised next to no gain, so its structure is the one to which the parallel start relaxed. The list leaves out further states, from +4.7 up. The atoms that count as magnetic here are 2/3 of the La."]}}